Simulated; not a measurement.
{"material": "amorphous Si₀.₉Dy₀.₁O₁.₉₅ on monolayer WS₂", "family": "amorphous insulators on monolayer channels", "design": {"channel": "WS2", "host": "Si", "guest": "Dy", "share": 0.1, "nitrogen": 0}, "what": "one cell of amorphous Si₀.₉Dy₀.₁O₁.₉₅", "formula": "Dy4O76Si35", "method": "Quenched from the melt with the learned potential PET-MAD, which also gave the vibrations, and relaxed with its cell in r²SCAN (our DFT code). The gap with vibrations is from one snapshot, so its difference from the gap at rest is noisy. A gap is at Γ. It passes over one filled level for every 20 anions, and up to as many empty ones that are spread over fewer than ten atoms. The optical permittivity is from r²SCAN in VASP.", "check_against_measurements": {"summary": "This method failed its check, against 20 barriers for holes by photoemission on MoS₂ and WS₂ of one or more layers. A change of insulator was 1.31 eV off (root mean square), where 0.5 was allowed and predicting no change gives 1.28. The values were 1.0 eV off, and the worst, one each of TiO₂ and ZnO, 2.5 eV. Three changes of channel on silica were 0.95 eV off, against 0.57. Six conduction edges by internal photoemission were from 0.4 eV too low to 1.4 eV too high. These figures are from before hydrogen was tethered to the anions in the melt. The channel's gap, which the barrier for electrons subtracts, is unchecked, as are the density, the permittivity and the bonds.", "properties": {}}, "known_limit": "Where our DFT code holds a lanthanide's 4f shell in the core, it uses pslibrary's PAW files with an added f projector. That projector was set by agreement with VASP, so a repeat in VASP isn't wholly independent.", "caveats": ["The learned potential treated Dy as Y. DFT has Dy with its 4f shell in the core, so the edges leave out any 4f levels.", "By our own rule, a cell is partly crystallised if its cations' strongest Bragg peak is over half a perfect crystal's. Glassy ones have 0.15 to 0.4 of it, and some lie between.", "The hybrid's gaps of these glasses can miss those of real films by about 2 eV either way. Silica's is 9.9 eV against a measured 8.9 (Afanas'ev and Stesmans, 2000)."], "quench_ps": 13.8, "partly_crystallised": false, "density_g_cm3": 2.647, "optical_permittivity_zz": 2.183, "gap_ev": {"r2scan": 5.21, "hse06": 6.279, "dielectric_dependent_pbe0": 9.099, "dielectric_dependent_pbe0_with_vibrations": 8.932}, "cations": {"Dy": {"anions_around": 5.5, "median_bond_angstrom": 2.232}, "Si": {"anions_around": 4.029, "median_bond_angstrom": 1.621}}, "largest_force_left_ev_angstrom": 0.037, "structure_from_learned_potential": {"lattice_angstrom": [[12.144, 0.0, 0.0], [0.0, 12.144, 0.0], [0.0, 0.0, 12.144]], "sites_fractional": [["O", 0.395, 0.3981, 0.9098], ["O", 0.795, 0.0015, 0.8163], ["O", 0.8272, 0.6874, 0.5457], ["O", 0.1661, 0.5632, 0.2114], ["Si", 0.8776, 0.4776, 0.096], ["O", 0.3734, 0.1254, 0.4137], ["O", 0.4277, 0.9876, 0.9973], ["Si", 0.8482, 0.162, 0.3298], ["Si", 0.8234, 0.1237, 0.8652], ["Si", 0.5234, 0.6287, 0.6317], ["O", 0.0981, 0.5419, 0.4133], ["Si", 0.7265, 0.9878, 0.7005], ["Si", 0.8569, 0.6928, 0.2048], ["O", 0.4939, 0.8088, 0.4066], ["Si", 0.6336, 0.4104, 0.6074], ["O", 0.8449, 0.4304, 0.2183], ["Si", 0.8296, 0.549, 0.5449], ["Si", 0.6493, 0.7934, 0.156], ["Si", 0.0342, 0.145, 0.724], ["Si", 0.7631, 0.4936, 0.3017], ["O", 0.8057, 0.4962, 0.4254], ["O", 0.634, 0.0772, 0.0667], ["O", 0.9287, 0.175, 0.802], ["O", 0.9115, 0.8932, 0.5416], ["Si", 0.0765, 0.5414, 0.5481], ["Si", 0.3382, 0.8661, 0.9821], ["O", 0.6016, 0.3611, 0.9214], ["O", 0.8818, 0.0665, 0.4141], ["O", 0.7785, 0.7767, 0.1306], ["O", 0.2674, 0.1268, 0.0407], ["O", 0.4001, 0.7871, 0.897], ["Dy", 0.294, 0.6893, 0.2188], ["O", 0.757, 0.2441, 0.3853], ["O", 0.3007, 0.723, 0.3839], ["O", 0.3182, 0.8179, 0.1002], ["O", 0.4018, 0.5605, 0.1522], ["Si", 0.4421, 0.6668, 0.8573], ["Si", 0.2669, 0.207, 0.1472], ["O", 0.1913, 0.4808, 0.9198], ["O", 0.2423, 0.0619, 0.567], ["O", 0.3726, 0.2005, 0.2287], ["O", 0.614, 0.0656, 0.7095], ["O", 0.9723, 0.4047, 0.0459], ["O", 0.555, 0.0253, 0.3891], ["Si", 0.7435, 0.1498, 0.094], ["O", 0.9127, 0.6064, 0.1146], ["O", 0.349, 0.868, 0.5469], ["O", 0.7139, 0.1966, 0.843], ["O", 0.9619, 0.2259, 0.3054], ["O", 0.6997, 0.2771, 0.0962], ["O", 0.1108, 0.3714, 0.2806], ["Si", 0.3638, 0.106, 0.9534], ["Si", 0.485, 0.3046, 0.8929], ["O", 0.4528, 0.2017, 0.9749], ["O", 0.5444, 0.2332, 0.3195], ["O", 0.7411, 0.4882, 0.6223], ["O", 0.5011, 0.2391, 0.7788], ["O", 0.9402, 0.7423, 0.2914], ["O", 0.5813, 0.8714, 0.0694], ["O", 0.3019, 0.4553, 0.3406], ["Dy", 0.4182, 0.3847, 0.2313], ["Si", 0.4691, 0.1129, 0.3188], ["O", 0.6928, 0.8632, 0.4679], ["Dy", 0.1361, 0.4431, 0.076], ["O", 0.0909, 0.6655, 0.5823], ["O", 0.9966, 0.0906, 0.6077], ["O", 0.2235, 0.9106, 0.7078], ["O", 0.4191, 0.661, 0.556], ["O", 0.2312, 0.9199, 0.9242], ["O", 0.3446, 0.5865, 0.8174], ["O", 0.7945, 0.1202, 0.2136], ["O", 0.2833, 0.269, 0.5618], ["O", 0.7663, 0.4714, 0.0185], ["Si", 0.592, 0.8961, 0.3862], ["Si", 0.2662, 0.1615, 0.4844], ["Si", 0.2965, 0.4647, 0.8454], ["Si", 0.5162, 0.582, 0.088], ["O", 0.5347, 0.4941, 0.6442], ["O", 0.1402, 0.8881, 0.4914], ["Si", 0.7232, 0.7781, 0.5661], ["Si", 0.2167, 0.9923, 0.8102], ["O", 0.5797, 0.6787, 0.1524], ["Si", 0.5362, 0.9935, 0.0946], ["O", 0.1583, 0.193, 0.4092], ["Si", 0.9002, 0.0228, 0.5404], ["O", 0.8347, 0.1262, 0.9992], ["O", 0.1465, 0.1808, 0.1976], ["O", 0.6279, 0.6847, 0.5728], ["Si", 0.2028, 0.3337, 0.6471], ["Si", 0.6646, 0.389, 0.0337], ["O", 0.5973, 0.3633, 0.4876], ["Si", 0.2326, 0.9279, 0.5732], ["O", 0.9497, 0.5066, 0.5765], ["O", 0.4748, 0.0312, 0.2048], ["O", 0.1047, 0.0616, 0.8025], ["O", 0.1489, 0.4387, 0.5886], ["O", 0.7165, 0.8562, 0.6765], ["O", 0.5686, 0.4564, 0.1042], ["O", 0.6397, 0.865, 0.266], ["Si", 0.6235, 0.1957, 0.7444], ["O", 0.3192, 0.082, 0.8314], ["O", 0.649, 0.4189, 0.2988], ["O", 0.5085, 0.6119, 0.9599], ["Si", 0.1736, 0.4837, 0.3219], ["Si", 0.6416, 0.3074, 0.3766], ["Dy", 0.0121, 0.7742, 0.4629], ["O", 0.5213, 0.6829, 0.7536], ["O", 0.7878, 0.056, 0.6049], ["O", 0.1086, 0.2526, 0.6977], ["Si", 0.0925, 0.2403, 0.3045], ["O", 0.2786, 0.337, 0.116], ["O", 0.2796, 0.3854, 0.7411], ["O", 0.7559, 0.6198, 0.2637], ["O", 0.663, 0.295, 0.666], ["Si", 0.387, 0.7639, 0.4745]]}, "structure_after_r2scan": {"lattice_angstrom": [[12.227, 0.109, -0.278], [0.109, 11.781, -0.156], [-0.278, -0.156, 12.418]], "sites_fractional": [["O", 0.3959, 0.3981, 0.9247], ["O", 0.8072, 0.0077, 0.8085], ["O", 0.8182, 0.6817, 0.5446], ["O", 0.1604, 0.5668, 0.2221], ["Si", 0.8759, 0.4735, 0.1024], ["O", 0.3844, 0.1533, 0.4156], ["O", 0.4261, 0.9838, 0.9967], ["Si", 0.8521, 0.1515, 0.3226], ["Si", 0.8291, 0.1331, 0.8627], ["Si", 0.5182, 0.6253, 0.6324], ["O", 0.102, 0.521, 0.4251], ["Si", 0.73, 0.9896, 0.6985], ["Si", 0.8647, 0.6971, 0.2076], ["O", 0.4864, 0.8004, 0.3993], ["Si", 0.6362, 0.4051, 0.5972], ["O", 0.8594, 0.4262, 0.2236], ["Si", 0.8352, 0.5422, 0.5468], ["Si", 0.6488, 0.7856, 0.1624], ["Si", 0.0291, 0.156, 0.7225], ["Si", 0.7795, 0.4923, 0.3052], ["O", 0.8221, 0.4847, 0.4276], ["O", 0.6403, 0.0652, 0.0572], ["O", 0.9327, 0.1877, 0.8066], ["O", 0.9107, 0.8925, 0.5454], ["Si", 0.0809, 0.5489, 0.5539], ["Si", 0.3345, 0.8643, 0.9764], ["O", 0.6031, 0.3591, 0.9308], ["O", 0.8773, 0.0599, 0.414], ["O", 0.7768, 0.7764, 0.1367], ["O", 0.2668, 0.1262, 0.0349], ["O", 0.3985, 0.785, 0.8938], ["Dy", 0.2837, 0.6972, 0.2155], ["O", 0.7604, 0.2393, 0.369], ["O", 0.2918, 0.7217, 0.3808], ["O", 0.3116, 0.8169, 0.0901], ["O", 0.3955, 0.5664, 0.1538], ["Si", 0.4376, 0.6583, 0.8587], ["Si", 0.2599, 0.202, 0.1446], ["O", 0.1926, 0.4851, 0.9358], ["O", 0.2598, 0.076, 0.5619], ["O", 0.3657, 0.1942, 0.2275], ["O", 0.6145, 0.0618, 0.7131], ["O", 0.9632, 0.3982, 0.0425], ["O", 0.5436, 0.0229, 0.3866], ["Si", 0.7483, 0.1405, 0.0896], ["O", 0.9179, 0.6043, 0.1209], ["O", 0.3514, 0.8729, 0.539], ["O", 0.7195, 0.2077, 0.8352], ["O", 0.967, 0.211, 0.3043], ["O", 0.7013, 0.2705, 0.1041], ["O", 0.1062, 0.3693, 0.2713], ["Si", 0.3639, 0.1063, 0.9537], ["Si", 0.4867, 0.3033, 0.8997], ["O", 0.4573, 0.1984, 0.9778], ["O", 0.5452, 0.2399, 0.3064], ["O", 0.7477, 0.4772, 0.6158], ["O", 0.502, 0.2419, 0.7844], ["O", 0.9528, 0.7563, 0.2857], ["O", 0.5761, 0.8606, 0.0758], ["O", 0.3003, 0.4474, 0.3409], ["Dy", 0.411, 0.3837, 0.2288], ["Si", 0.4672, 0.1197, 0.3145], ["O", 0.681, 0.8602, 0.4746], ["Dy", 0.1239, 0.4486, 0.0803], ["O", 0.0914, 0.6808, 0.5703], ["O", 0.9839, 0.0989, 0.6099], ["O", 0.2291, 0.9202, 0.696], ["O", 0.4153, 0.6597, 0.5529], ["O", 0.2303, 0.9202, 0.9111], ["O", 0.3368, 0.5791, 0.8205], ["O", 0.8034, 0.1036, 0.2053], ["O", 0.2768, 0.2888, 0.5645], ["O", 0.7544, 0.4757, 0.0412], ["Si", 0.5838, 0.8902, 0.3862], ["Si", 0.2757, 0.1787, 0.4828], ["Si", 0.2915, 0.4592, 0.8608], ["Si", 0.5084, 0.5778, 0.0914], ["O", 0.5367, 0.4879, 0.634], ["O", 0.1421, 0.9092, 0.4837], ["Si", 0.7171, 0.7733, 0.5693], ["Si", 0.2187, 0.9973, 0.8023], ["O", 0.5867, 0.6649, 0.1579], ["Si", 0.5389, 0.991, 0.0914], ["O", 0.1674, 0.1992, 0.4026], ["Si", 0.8913, 0.0251, 0.541], ["O", 0.8353, 0.1286, 0.9946], ["O", 0.1451, 0.1693, 0.1938], ["O", 0.6207, 0.6845, 0.5833], ["Si", 0.1999, 0.3421, 0.6571], ["Si", 0.6591, 0.3853, 0.0471], ["O", 0.6078, 0.3641, 0.4742], ["Si", 0.2394, 0.9409, 0.5662], ["O", 0.9582, 0.5111, 0.5852], ["O", 0.4861, 0.0376, 0.1986], ["O", 0.1074, 0.0706, 0.794], ["O", 0.1613, 0.4668, 0.6221], ["O", 0.7234, 0.8538, 0.6779], ["O", 0.5551, 0.4458, 0.1097], ["O", 0.6373, 0.8559, 0.2731], ["Si", 0.6206, 0.1971, 0.7441], ["O", 0.3207, 0.0863, 0.8313], ["O", 0.6624, 0.4253, 0.2935], ["O", 0.5017, 0.6076, 0.9658], ["Si", 0.1723, 0.4799, 0.3255], ["Si", 0.648, 0.3106, 0.3633], ["Dy", 0.0175, 0.7912, 0.4548], ["O", 0.5126, 0.6691, 0.7571], ["O", 0.7781, 0.0569, 0.5996], ["O", 0.0981, 0.2641, 0.6877], ["Si", 0.0943, 0.235, 0.2982], ["O", 0.2674, 0.3361, 0.1185], ["O", 0.2724, 0.3644, 0.7664], ["O", 0.7758, 0.6239, 0.2748], ["O", 0.6497, 0.2857, 0.6549], ["Si", 0.3834, 0.7616, 0.4692]]}, "run_times": ["r²SCAN and HSE06 on the channel in our DFT code, 2 runs (3 to 12 atoms): 22 to 28 s each on 16 vCPUs (AMD EPYC, Intel Xeon).", "melt, quench and vibrations of the glass with PET-MAD, 6 runs (115 atoms): 2,038 to 2,723 s each on 4 vCPUs (AMD EPYC).", "r²SCAN relaxation of the glass in our DFT code, 6 runs (115 atoms): 139 to 423 s each on 16 vCPUs (AMD EPYC, Intel Xeon).", "levels of the glass in our DFT code, once with HSE06 and twice with dielectric-dependent PBE0, 6 runs (115 atoms): 228 to 382 s each on 16 vCPUs (AMD EPYC, Intel Xeon).", "melt and quench of the film with PET-MAD, 16 runs (136 atoms): 993 to 2,637 s each on 4 vCPUs (AMD EPYC, Intel Xeon).", "relaxation of the sheet on the film with PET-MAD and D3, 16 runs (172 atoms): 380 to 764 s each on 4 vCPUs (AMD EPYC, Intel Xeon).", "r²SCAN+rVV10 relaxation of the stack in our DFT code, 16 runs (172 atoms): 60 to 128 s each on 16 vCPUs (AMD EPYC, Intel Xeon)."]}